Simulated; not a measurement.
{"film": "MoSi2", "face": "tetragonal MoSi₂(112)", "precursor": "Mo(PF3)6", "co_reactants": ["SiH3Cl"], "about": "A calculated cycle of thermal atomic layer deposition (ALD), in growth on one face of the film itself, so it says nothing of nucleation on another material. Its values are calculated, and use a measurement only where they say so. The precursor and the process may never have been tried, and volatility wasn't calculated. * marks an adsorbed species, (g) a gas and (s) a solid. Formulas show which atoms are joined, and no multiple bonds.", "caveat": "In rev-vdW-DF2's tests of this slab with Cl, CO and an adatom, a finer k-mesh than the energies' moved an energy of adsorption by up to 0.02 eV (1.8%), a wider cell (where the site was the same) by 0.03 eV (2.3%), and more held layers by 0.09 eV (7.4%), where the percentages are of those energies' mean size. Its outer atoms shift off their symmetric places, in patterns that lie within 0.02 eV a cell of one another. The film is taken to be this form of the crystal, though it may grow in another, or be amorphous.", "series": ["Thermal ALD on tetragonal MoSi₂(112) with SiH3Cl, in which the metal's precursor changes", "Thermal ALD on tetragonal MoSi₂(112) from Mo(PF3)6, in which the co-reactant changes", "Thermal ALD from Mo(PF3)6 and SiH3Cl, in which the film or its face changes"], "conditions": "Mo(PF3)6 at 10 Pa for 2 s, then SiH3Cl at 100 Pa for 10 s, each followed by 5 s in vacuum.", "method": {"slab": "The slab was cut from the crystal at rev-vdW-DF2's lattice (a = 3.215, c = 7.867 Å), and is 8.3 Å thick, with its lowest 57% of atoms held and Si outermost. In rev-vdW-DF2 it had the lowest surface energy of 19 endings of 9 low-index faces that aren't polar, each in its smallest cell, at chemical potentials midway between those of the film's equilibria with its two neighbouring solids.", "dft": "Plane-wave PAW DFT in our DFT code. Each adsorbed fragment and each step was calculated alone on a slab about 11 to 14 Å wide. Learned potentials proposed poses and paths, and rev-vdW-DF2 gave the structures and the adsorbates' harmonic vibrations. r²SCAN+rVV10, optB88-vdW and RPBE are single points on those. optB88-vdW is close kin to rev-vdW-DF2, so their agreement shows little. RPBE has no dispersion, and can leave a molecule unbound on those structures, which acts as a false barrier to its landing, so its kinetics means little for bulky precursors.", "network": "The steps were listed by rule: the loss of each ligand, the scissions of small fragments, chosen transfers of H and of ligands, and the ways to volatile products. A step outside that list may be faster. A metal complex or silane that any of our cycles doses is taken only in the pose in which it lands, even where a step makes it on the face. Some have a form that is lower by 0.2 to about 2 eV, so such a step can be far too slow.", "rates": "Harmonic transition-state theory, on the adsorbates' own modes less a saddle's lowest, with those under 50 cm⁻¹ raised to that, and ideal gases with their full entropy. There's no tunnelling, and equivalent paths count once. Diffusion and a molecule's landing in its adsorbed state are assumed to have no barrier. An atom joins or leaves a solid, with no barrier, as a bare adatom. On a flat face a lone one usually lies well above the solid, so the last ligand may leave more easily at a real step or island. A metal atom can also do so with one of the face's O, as at a kink, and in a further run with one halogen. Either can give etching, which may or may not be real. Where DFT's layers of a compound film's own elements, or of Al or Zn, gather into islands, atoms also pass straight between those and the solids, which can speed etching as well as growth, though a step's values are a lone adatom's. Other atoms first have to leave theirs.", "simulation": "Our own mean-field rate equations, with 15 sites a nm² and nothing fitted to measurements, ran from the clean face for up to 100 cycles. Residues can go on building up for thousands, so even a growth that isn't marked as still changing may later fall, or stop. By-products never return, one with a metal, Si or B but no C or H leaves no faster than its vapour pressure in that functional allows (where it isn't also a reactant, and the calculated solids and 100 Pa of O2 can make it up; RPBE's is often many powers of ten above the others', and can give false etching), and the face keeps its structure. In a cycle, residues stay on top and block the face, and a solid that their chemical potentials favour is only noted. The precursor was also run by itself, on the steps that all its cycles on this face share, and once more with its metal's carbides, nitrides, oxides and phosphides free to grow and one atomic layer of the film within reach. Any carbon of its own can also become graphite, with no barrier, in a third such run, and in no other. In those three its own O, and its N except on a nitride, are crowded as its other fragments are. No other solid has a surface of its own, so the model can miss the growth of an oxide that ends a real window. The cycles ended sooner only where they repeated exactly, or were very slow to integrate. Any others are marked as still changing if their deposit varied by over 5% plus 0.005 atoms a nm² in the last 30, unless they swing. A swing's mean can depend on the time steps. The metal and each calculated compound of the film's two elements can grow, with no barrier to nucleation or to mixing, though a bare metal atom reaches a compound only through its pure solid, and one atomic layer of the earlier film can react in each cycle, or in the whole of a reactant's run by itself. Many windows rest on that depth. Si or B that nothing takes up stays adsorbed, so its dose limits itself by assumption. Bare foreign adatoms that are under 1e-20 a site name no solid, unless the face also holds islands of them, or bare carbon chains.", "crowding": "A fragment's binding weakens as in DFT's layers of it, or of one with the same two or more atoms other than H, and steeply beyond the densest, which a small cell can make too sharp for a large ligand. Any other, and NH3, is raised by the layer's spreading pressure times its van der Waals footprint, and if it's volatile by at most its binding. Any attraction in DFT's layers is left out, unless single atoms gather into islands. A gas with a calculated vapour pressure counts as volatile above 1e-4 Pa, a sharp switch that can itself start or stop the growth. Only this cycle's own layers lend their curves, so another cycle on this face may crowd the same fragment differently. A molecule that may lie on top of the layer takes almost no room, so one that evaporates slowly can pile up past a layer. A metal complex's saddle is raised as its reactants are, and any other by the mean of its two sides. There are no hydrogen bonds between unlike species, so NH3 and H2O are hindered too much. In 5678 of our rev-vdW-DF2 calculations of a fragment or a saddle in a layer of another, made after this rule was chosen, the mean rise was 0.52 eV, and 0.80 eV by this rule, whose mean error was 0.50 eV (77% of the rises' mean size). 40% of those layers were of O, CO, Cl or F, and 75% on pure metals. A full layer can jam, since a step's products need their whole size in it, which can give a false lack of growth. Growth can be very sensitive to those sizes: making one residue 7% smaller cut one cycle's a hundredfold, and giving fragments that differ only in H their own sizes, in place of one, moved some onsets by over 200 K, in several functionals alike. The model also assumes that H crowds only H, that bare metal atoms crowd only each other, that a co-reactant's own O, N, halogen, Si, B, Al or Zn species crowd only each other (but for O beside a halide or oxide precursor), and that all the rest crowd each other. In DFT's layers those groups do crowd each other. The assumption stands in for a real layer's defects and for reactions on top of it, so the groups' amounts can add up to more than a real face holds. One further run has a single group."}, "checks_against_measurements": ["This model missed our pass mark against published processes (70% of each outcome right, and temperatures within 50 K, better than guessing their median and 75% in order). So did an earlier version, whose cases guided its changes. It ran at its own doses, on flat faces, and is fitted to no case, but wasn't built blind to any. Growth counted, self-limited or not, at any temperature that the paper tried, unless one foreign solid stayed favoured. The figures are rev-vdW-DF2's. Its new cases are too few for a pass. Of 6 processes that grew the metal, it grew it in 3, but all of those are just old cases with one more dose. In 6 that grew an oxide or a nitride, it grew no metal, but nothing else either. For 7 precursors, its temperatures of decomposition were a mean 219 K from the published ones (42% of the absolute temperature; +162 K with its sign), or 120 K (23%; +40 K) if their carbon can become graphite, against 85 K for guessing their median. Many of the published ones are only upper bounds, and one is disputed. On the old cases, which are no test of the changes, it grew the metal in 19 of the 24 that did (RPBE in 4, and rev-vdW-DF2 in 2 if every adsorbate crowds every other), and wrongly in 3 of the 11 that didn't. It was off by 78 K (16%; +58 K) in 18 lowest reported temperatures of growth, against 47 K for guessing, and by 267 K (50%; +255 K) in 8 of decomposition, or 126 K (24%; +37 K) with graphite, against 86 K. Temperatures outside 50 to 650 °C count as those ends, and without graphite 9 of the 15 precursors didn't decompose below 650 °C. Most of the processes that grew the metal burn the ligands of Ru, Rh or Ir, and none confirms the model's growth from a chloride, or of a silicide or an aluminide.", "Against the tabulated enthalpies of 26 whole reactions of 12 precursors (halides, carbonyls and RuO₄), for each molecule of precursor, the mean absolute error was 1.57 eV (47% of the mean size) in rev-vdW-DF2, 1.59 (47%) in r²SCAN+rVV10, 1.94 (57%) in optB88-vdW and 1.76 (52%) in RPBE. Every one was too far uphill in every method, so the methods' spread doesn't show this error. VASP repeated three of them in all but RPBE, and was a further 0.05 to 0.36 eV uphill (2% to 13% of the error). In rev-vdW-DF2, 93 differences between them of over 0.3 eV (5.1 on average) were 15% off, and 95% had the right sign. So rev-vdW-DF2 missed our pass mark (0.5 eV and 15%). For 3 that burn two precursors' ligands, the mean absolute error was 5.53 eV (8.9% of the mean size) in rev-vdW-DF2, 4.46 (7.1%) in r²SCAN+rVV10, 5.67 (9.1%) in optB88-vdW and 4.88 (7.8%) in RPBE. So rev-vdW-DF2 missed our pass mark (the same).", "Against 15 barriers of small molecules on Ru, Rh, Ir and NiAl, derived from measurements (three are those of functionals that match molecular beams, one of them RPBE), the mean absolute error was 0.41 eV (46% of the mean size) in rev-vdW-DF2, 0.50 (55%) in r²SCAN+rVV10, 0.35 (39%) in optB88-vdW and 0.16 (18%) in RPBE. On average rev-vdW-DF2 put the 7 from the gas 0.56 eV (77%) too low, the 5 splittings on the surface 0.29 eV (31%) too low and the 3 recombinations 0.28 eV (22%) too high. In rev-vdW-DF2, 29 differences between them of over 0.2 eV (0.87 on average) were 58% off, and 86% had the right sign. So rev-vdW-DF2 missed our pass mark (0.2 eV and 25%, with differences under 50% off and 85% right in sign). RPBE met it. Trends between faces are barely tested. No measured case had a halogen, a precursor or a large ligand, or was on Mo or a silicide.", "Against 9 binding energies of H, O and small molecules on Ru, Rh and Ir, derived from measurements, the mean absolute error was 0.33 eV (29% of the mean size) in rev-vdW-DF2, 0.49 (43%) in r²SCAN+rVV10, 0.33 (29%) in optB88-vdW and 0.29 (25%) in RPBE. In rev-vdW-DF2, all of them were too strong. RPBE's error is mostly that of NH₃ and two alkanes, which it binds too weakly or not at all. In rev-vdW-DF2, 7 differences between them of over 0.2 eV (0.61 on average) were 25% off, and 100% had the right sign. So rev-vdW-DF2 missed our pass mark (0.2 eV and 25%, with differences under 50% off and 85% right in sign). Trends between faces are barely tested. No measured case had a halogen, a precursor or a large ligand, or was on Mo or a compound."], "this_network": {"fragments": 63, "steps": {"with a saddle": 69, "with no saddle on their lowest proposed path": 4, "with an estimated top": 2, "dropped, since a fragment of theirs falls apart by itself": 2}, "layers": 11}, "how_steps_are_given": "Each functional's list is the reaction energy and the barrier (electronic, in eV), and log10 of the rate constant per second at 200, 300 and 400 °C. All are for the bare face, and count from reactants that lie apart, so crowding changes them. A rate is the constant times each reactant's coverage, and a landing's is for one site at its dose's pressure. The bonds and the prefactor are rev-vdW-DF2's, and the prefactor goes with the electronic barrier at 300 °C. The lists of fastest steps rank only scissions, chosen transfers and desorption, and not additions or most other reverse steps, which may be faster.", "cycle": {"simulation": "rev-vdW-DF2's at 400 °C", "outcome": "no growth of MoSi2", "route": "A closed route for one unit of film, which doesn't run at any useful rate. It's pieced together from the commonest steps in any of that simulation's cycles, with a preference for taking up a co-reactant and for ordinary by-products.", "net": {"reaction": "Mo(PF3)6(g) + 4 SiH3Cl(g) → MoSi2(s) + 6 PF3(g) + 2 SiCl2(g) + 6 H2(g)", "electronic energy, and free energy at 200, 300 and 400 °C with each gas at 1 bar, in eV": {"rev-vdW-DF2": [3.87, -2.98, -4.25, -5.52], "r²SCAN+rVV10": [5.86, -0.99, -2.26, -3.53], "optB88-vdW": [4.42, -2.42, -3.7, -4.97], "RPBE": [3.01, -3.83, -5.11, -6.38]}, "agreement": "The functionals agree on the sign at 300 °C, where they differ by up to 2.85 eV, or 74% of its mean size.", "by_other_methods": {"about": "Enthalpy at 298 K, partly from measurement. The gases and the solid's free atoms are in each method, in Gaussians, with rev-vdW-DF2's vibrations. The atoms condense by their elements' measured enthalpies of sublimation (CRC Handbook, 2000), and a compound forms from its elements in rev-vdW-DF2. It has no spin–orbit coupling, whose lowering of a heavy atom would put deposition further downhill. No rate or simulation uses it. Against the tabulated enthalpies of 12 reductions of gaseous halides and oxides by H₂, the mean absolute error was 0.46 eV (20% of the mean size) in ωB97M-V, 0.55 (23%) in ωB97M(2) and 0.35 (15%) in CCSD(T). So ωB97M-V missed our pass mark (0.5 eV and 15%). On the 26 reactions by which the slabs' methods were checked, the mean absolute error was 0.72 eV (21% of the mean size) in ωB97M-V, 0.85 (25%) in ωB97M(2) and 0.32 (9.4%) in CCSD(T). On the 3 that burn ligands, the mean absolute error was 1.68 eV (2.7% of the mean size) in ωB97M-V, 1.68 (2.7%) in ωB97M(2) and 0.32 (2.1%) in CCSD(T) (on the 1 that gave a value). No scored case had Rh or Ir.", "enthalpy_at_25_°C_eV": {"ωB97M-V": 3.27, "ωB97M(2)": 4.13}}}, "doses": [{"dose": "Mo(PF3)6", "sum": "Mo(PF3)6(g) + 2 Si* → MoSi2(s) + 6 PF3(g)", "steps": [{"step": "Mo(PF3)6(g) → Mo(PF3)6*", "rev-vdW-DF2": [-0.51, 0.0, 3.5, 2.9, 2.4], "r²SCAN+rVV10": [-0.64, 0.0, 3.5, 3.5, 3.4], "optB88-vdW": [-0.73, 0.0, 3.5, 3.5, 3.4], "RPBE": [0.34, 0.34, -5.5, -4.6, -3.9]}, {"step": "Mo(PF3)6* → Mo(PF3)5* + PF3*", "rev-vdW-DF2": [-0.23, 1.35, -1.1, 1.4, 3.1], "r²SCAN+rVV10": [-0.14, 1.48, -2.5, 0.2, 2.1], "optB88-vdW": [-0.24, 1.25, 0.0, 2.2, 3.9], "RPBE": [0.88, 1.63, -4.1, -1.1, 1.0], "bonds_at_the_saddle": "Mo–P 3.65 Å", "log10_prefactor": 13.2}, {"step": "Mo(PF3)5* → Mo(PF3)4* + PF3*", "rev-vdW-DF2": [-0.02, 1.31, 0.4, 2.8, 4.5], "r²SCAN+rVV10": [-0.2, 1.44, -1.0, 1.7, 3.5], "optB88-vdW": [0.2, 1.29, 0.6, 3.0, 4.7], "RPBE": [0.41, 1.07, 3.0, 4.9, 6.3], "bonds_at_the_saddle": "Mo–P 3.96 Å", "log10_prefactor": 14.3}, {"step": "Mo(PF3)4* → Mo(PF3)3* + PF3*", "rev-vdW-DF2": [-0.57, 0.35, 9.9, 10.5, 11.0], "r²SCAN+rVV10": [-0.57, 0.46, 8.8, 9.6, 10.2], "optB88-vdW": [-0.41, 0.31, 10.3, 10.9, 11.2], "RPBE": [-0.42, 0.23, 11.2, 11.6, 11.9], "bonds_at_the_saddle": "Mo–P 3.11 Å", "log10_prefactor": 13.6}, {"step": "Mo(PF3)3* → Mo(PF3)2* + PF3*", "rev-vdW-DF2": [0.2, 0.89, 4.8, 6.4, 7.5], "r²SCAN+rVV10": [0.29, 1.1, 2.5, 4.5, 6.0], "optB88-vdW": [0.21, 0.82, 5.5, 7.0, 8.1], "RPBE": [0.09, 0.76, 6.1, 7.5, 8.5], "bonds_at_the_saddle": "Mo–P 3.10 Å", "log10_prefactor": 14.2}, {"step": "Mo(PF3)2* → Mo(PF3)* + PF3*", "rev-vdW-DF2": [1.3, 1.4, -0.6, 1.8, 3.6], "r²SCAN+rVV10": [1.39, 1.6, -2.6, 0.3, 2.4], "optB88-vdW": [1.31, 1.37, -0.8, 1.7, 3.5], "RPBE": [1.33, 1.33, -0.9, 1.6, 3.4], "bonds_at_the_saddle": "Mo–P 3.56 Å", "log10_prefactor": 14.2}, {"step": "Mo(PF3)* → Mo* + PF3*", "rev-vdW-DF2": [1.21, 1.36, -0.5, 1.9, 3.6], "r²SCAN+rVV10": [1.28, 1.59, -3.1, -0.1, 2.0], "optB88-vdW": [1.22, 1.29, -0.5, 1.9, 3.5], "RPBE": [1.43, 1.43, -2.8, 0.0, 1.9], "bonds_at_the_saddle": "Mo–P 3.99 Å", "log10_prefactor": 13.8}, {"step": "PF3* → PF3(g)", "times": "6", "rev-vdW-DF2": [0.4, 0.4, 13.0, 13.1, 13.1], "r²SCAN+rVV10": [0.6, 0.6, 11.4, 12.3, 12.9], "optB88-vdW": [0.38, 0.38, 13.0, 13.1, 13.1], "RPBE": [-0.29, 0.0, 13.0, 13.1, 13.1], "log10_prefactor": 16.6}, {"step": "Mo* → Mo(s)", "reaction_energy_eV": {"rev-vdW-DF2": -0.7, "r²SCAN+rVV10": -0.64, "optB88-vdW": -0.71, "RPBE": -0.48}}, {"step": "5/3 Mo(s) + Si* → 1/3 Mo5Si3(s)", "times": "3/5", "reaction_energy_eV": {"rev-vdW-DF2": -1.03, "r²SCAN+rVV10": -1.2, "optB88-vdW": -0.97, "RPBE": -1.04}}, {"step": "1/7 Mo5Si3(s) + Si* → 5/7 MoSi2(s)", "times": "7/5", "reaction_energy_eV": {"rev-vdW-DF2": -0.59, "r²SCAN+rVV10": -0.69, "optB88-vdW": -0.53, "RPBE": -0.58}}]}, {"dose": "SiH3Cl", "sum": "4 SiH3Cl(g) → 2 SiCl2(g) + 6 H2(g) + 2 Si*", "steps": [{"step": "SiH3Cl(g) → SiH3Cl*", "times": "4", "rev-vdW-DF2": [-0.34, 0.0, 5.0, 5.0, 4.9], "r²SCAN+rVV10": [-0.35, 0.0, 5.0, 5.0, 4.9], "optB88-vdW": [-0.4, 0.0, 5.0, 5.0, 4.9], "RPBE": [0.14, 0.14, 1.0, 1.5, 1.9]}, {"step": "SiH3Cl* → SiH2Cl* + H*", "times": "4", "rev-vdW-DF2": [-1.08, 0.33, 8.6, 9.1, 9.4], "r²SCAN+rVV10": [-1.24, 0.36, 8.3, 8.8, 9.2], "optB88-vdW": [-1.08, 0.41, 7.7, 8.3, 8.8], "RPBE": [-1.09, 0.34, 8.5, 8.9, 9.3], "bonds_at_the_saddle": "Si–H 1.61 Å", "log10_prefactor": 12.0}, {"step": "SiH2Cl* → SiHCl* + H*", "times": "4", "note": "Its lowest proposed path had no saddle. Any further barrier is the height of a pose on that path over the lowest one.", "rev-vdW-DF2": [-0.34, 0.4, 7.8, 8.5, 9.0], "r²SCAN+rVV10": [-0.44, 0.35, 8.2, 8.9, 9.3], "optB88-vdW": [-0.26, 0.5, 6.6, 7.5, 8.2], "RPBE": [-0.21, 0.6, 5.6, 6.7, 7.5], "log10_prefactor": 12.0}, {"step": "SiHCl* → SiH* + Cl*", "times": "2", "rev-vdW-DF2": [-0.33, 0.25, 9.8, 10.3, 10.6], "r²SCAN+rVV10": [-0.39, 0.34, 8.9, 9.5, 9.9], "optB88-vdW": [-0.25, 0.28, 9.5, 10.0, 10.4], "RPBE": [-0.37, 0.28, 9.5, 10.0, 10.4], "bonds_at_the_saddle": "Si–Cl 2.28 Å", "log10_prefactor": 12.5}, {"step": "SiHCl* → SiCl* + H*", "times": "2", "rev-vdW-DF2": [-0.14, 0.6, 6.9, 7.9, 8.7], "r²SCAN+rVV10": [-0.18, 0.69, 5.9, 7.1, 8.0], "optB88-vdW": [-0.06, 0.65, 6.3, 7.5, 8.3], "RPBE": [-0.19, 0.63, 6.5, 7.6, 8.4], "bonds_at_the_saddle": "Si–H 1.98 Å", "log10_prefactor": 13.2}, {"step": "SiCl* + Cl* → SiCl2*", "times": "2", "rev-vdW-DF2": [0.26, 0.56, 6.3, 7.3, 8.1], "r²SCAN+rVV10": [0.31, 0.68, 5.0, 6.3, 7.1], "optB88-vdW": [0.18, 0.5, 6.9, 7.8, 8.5], "RPBE": [0.37, 0.69, 4.9, 6.2, 7.1], "bonds_at_the_saddle": "Cl–Si 2.32 Å", "log10_prefactor": 12.2}, {"step": "SiCl2* → SiCl2(g)", "times": "2", "rev-vdW-DF2": [2.14, 2.14, -4.7, -1.0, 1.7], "r²SCAN+rVV10": [2.51, 2.51, -8.7, -4.2, -1.1], "optB88-vdW": [2.11, 2.11, -4.4, -0.7, 1.8], "RPBE": [1.42, 1.42, 3.0, 5.4, 7.0], "log10_prefactor": 17.9}, {"step": "SiH* → Si* + H*", "times": "2", "rev-vdW-DF2": [-0.4, 0.44, 8.8, 9.6, 10.1], "r²SCAN+rVV10": [-0.34, 0.53, 7.9, 8.8, 9.5], "optB88-vdW": [-0.42, 0.46, 8.6, 9.4, 10.0], "RPBE": [-0.44, 0.44, 8.8, 9.6, 10.1], "bonds_at_the_saddle": "Si–H 1.57 Å", "log10_prefactor": 13.4}, {"step": "2 H* → H2*", "times": "6", "rev-vdW-DF2": [0.98, 1.68, -3.9, -0.9, 1.2], "r²SCAN+rVV10": [1.19, 1.86, -5.8, -2.5, -0.1], "optB88-vdW": [1.0, 1.76, -4.7, -1.6, 0.6], "RPBE": [0.97, 1.75, -4.6, -1.5, 0.7], "bonds_at_the_saddle": "H–H 0.95 Å", "log10_prefactor": 13.8}, {"step": "H2* → H2(g)", "times": "6", "rev-vdW-DF2": [0.06, 0.06, 11.5, 11.4, 11.4], "r²SCAN+rVV10": [0.06, 0.06, 11.5, 11.5, 11.4], "optB88-vdW": [0.08, 0.08, 11.3, 11.3, 11.2], "RPBE": [-0.02, 0.0, 12.3, 12.1, 12.0], "log10_prefactor": 12.0}]}]}, "competing_reactions": {"fastest_steps_of_each_reactant_and_ligand": {"Mo(PF3)6*": [{"step": "Mo(PF3)6* → Mo(PF3)6(g)", "rev-vdW-DF2": [0.51, 0.51, 12.9, 13.1, 13.1], "r²SCAN+rVV10": [0.64, 0.64, 11.6, 12.5, 13.1], "optB88-vdW": [0.73, 0.73, 10.6, 11.7, 12.5], "RPBE": [-0.34, 0.0, 13.0, 13.1, 13.1], "log10_prefactor": 17.6}, {"step": "Mo(PF3)6* → Mo(PF3)5* + PF3*", "values": "as above"}], "SiH3Cl*": [{"step": "SiH3Cl* → SiH3Cl(g)", "rev-vdW-DF2": [0.34, 0.34, 11.9, 12.3, 12.6], "r²SCAN+rVV10": [0.35, 0.35, 11.8, 12.2, 12.5], "optB88-vdW": [0.4, 0.4, 11.3, 11.8, 12.1], "RPBE": [-0.14, 0.0, 13.0, 13.1, 13.1], "log10_prefactor": 15.3}, {"step": "SiH3Cl* → SiH2Cl* + H*", "values": "as above"}, {"step": "SiH3Cl* → SiH3* + Cl*", "rev-vdW-DF2": [-1.19, 0.34, 7.9, 8.5, 8.9], "r²SCAN+rVV10": [-1.32, 0.41, 7.2, 7.9, 8.4], "optB88-vdW": [-1.19, 0.41, 7.2, 7.9, 8.4], "RPBE": [-1.22, 0.52, 6.0, 6.9, 7.6], "bonds_at_the_saddle": "Si–Cl 2.28 Å", "log10_prefactor": 11.5}], "PF3*": [{"step": "PF3* → PF3(g)", "values": "as above"}, {"step": "PF3* → PF2* + F*", "rev-vdW-DF2": [-1.21, 0.04, 12.2, 12.2, 12.3], "r²SCAN+rVV10": [-1.17, 0.08, 11.7, 11.9, 12.0], "optB88-vdW": [-1.32, 0.05, 12.0, 12.1, 12.2], "RPBE": [-1.53, 0.04, 12.2, 12.2, 12.3], "bonds_at_the_saddle": "P–F 1.75 Å", "log10_prefactor": 12.6}]}, "the_precursor_alone": {"about": "One dose and purge of the precursor on the clean face at 400 °C, in rev-vdW-DF2's simulation.", "gases_given_off_less_taken_up_per_nm2": {}, "left_on_each_nm2": {}}, "by_thermodynamics": {"about": "Each reactant's most favourable overall reaction by itself or with the film, whatever its rate, among the calculated solids and this network's gases, by rev-vdW-DF2's free energy at 300 °C.", "Mo(PF3)6": {"reaction": "9/4 MoSi2(s) + Mo(PF3)6(g) → 11/4 MoP2(s) + 1/2 MoP(s) + 9/2 SiF4(g)", "electronic energy, and free energy at 200, 300 and 400 °C with each gas at 1 bar, in eV": {"rev-vdW-DF2": [-14.17, -16.69, -17.16, -17.63], "r²SCAN+rVV10": [-14.27, -16.79, -17.26, -17.73], "optB88-vdW": [-14.75, -17.27, -17.74, -18.21], "RPBE": [-13.53, -16.05, -16.52, -16.99]}, "agreement": "The functionals agree on the sign at 300 °C, where they differ by up to 1.22 eV, or 7% of its mean size."}, "SiH3Cl": {"reaction": "SiH3Cl(g) → 3/4 Si(s) + 1/4 SiCl4(g) + 3/2 H2(g)", "electronic energy, and free energy at 200, 300 and 400 °C with each gas at 1 bar, in eV": {"rev-vdW-DF2": [-0.21, -0.53, -0.59, -0.65], "r²SCAN+rVV10": [-0.18, -0.5, -0.56, -0.62], "optB88-vdW": [-0.17, -0.5, -0.56, -0.62], "RPBE": [-0.01, -0.33, -0.39, -0.45]}, "agreement": "The functionals agree on the sign at 300 °C, where they differ by up to 0.20 eV, or 38% of its mean size."}}, "decomposition_in_the_gas": {"method": "Single points in Gaussian bases in our DFT code, on PBE0-D3(BJ) structures, for the single steps that a search with the learned potential OrbMol-v2 found likeliest. Saddles have transition-state theory's rates, and bonds that break without one a ceiling, from rejoining at every collision. The rates are for 10 Pa of the vapour in 100 Pa of N2, and are forward ones alone, so less is lost where the products rejoin. Surfaces, chains and routes of several steps aren't counted, and can be far faster. Against 5 measured rates of silanes' and aluminium alkyls' eliminations at high pressure, the rates were off by a mean factor of 18.1 in ωB97M-V, 19.8 in PBE0-D3(BJ) and 86.0 in r²SCAN-D4. As free-energy barriers, in ωB97M-V, 8 differences between them of over 0.2 eV (0.68 on average) were 29% off, and 100% had the right sign. So ωB97M-V missed our pass mark (tenfold, with differences under 50% off and 85% right in sign). No transition metal's rate was checked, nor the slowing at low pressure. These rates aren't in the simulation.", "Mo(PF3)6": {"fastest_at_400_°C": "Mo(PF3)6 → Mo(PF3)5 + PF3", "log10 of a ceiling on the calculated channels' forward rate per second at 200, 300 and 400 °C": {"ωB97M-V": [0.9, 4.5, 6.5], "PBE0-D3(BJ)": [0.1, 3.7, 6.2], "r²SCAN-D4": [0.7, 4.3, 6.5], "ωB97M(2)": [-0.1, 3.6, 6.1]}}, "SiH3Cl": {"fastest_at_400_°C": "SiH3Cl → SiHCl + H2", "log10 of the calculated channels' forward rate per second at 200, 300 and 400 °C": {"ωB97M-V": [-16.1, -11.2, -7.7], "PBE0-D3(BJ)": [-14.9, -10.2, -6.9], "r²SCAN-D4": [-14.4, -9.8, -6.6], "ωB97M(2)": [-17.2, -12.1, -8.5], "CCSD(T)": [-16.5, -11.5, -8.0]}}}}, "simulated_growth": {"about": "Simulated every 25 °C. Growth is the metal's atoms a nm² in the last cycle, and counts from 0.15. It's unlimited, as in chemical vapour deposition, if it's over 30 or if a dose of the precursor by itself still deposits over a quarter as much after 200 to 1,900 s of it, on the shared steps, which lack any traps or routes that this cycle's add. That deposit may then still be changing, by tenfold or more. What one reactant deposits otherwise is named at about that share, and etching is a net loss of the metal. Such rates assume an endless supply of gas. Self-limited growth needn't be saturated, since the cycle may clear the residues that stop a reactant by itself. A window is where growth is self-limited, the metal's share of the deposit is within 9 at.% of the film's, the precursor doesn't go on depositing with its residues, and no foreign solid is named. One is named only if it's favoured at the end of every dose (in unlimited growth, of the precursor's), among the elements and the incomplete set of compounds, nearly all binary, that were calculated. The face also has to hold over one atom a nm² of each of its foreign elements, even if only in whole ligands, so a solid may be favoured within a window too. Of several, the one that gains most for each of its atoms is named, though another may be more stable. All four functionals put every checked deposition from a halide, a carbonyl or RuO4 too far uphill, by about half of its enthalpy's mean size, so a lack of growth, or etching, may be false even where they agree.", "doubt": "Near or below the simulated amounts of Si*, DFT's layers rebuild the face or react, so their saturation is unsure, and a real face may go on reacting.", "rev-vdW-DF2": {"outcomes": {"50 to 650 °C": "no growth of MoSi2"}, "°C": [100, 150, 200, 250, 300, 350, 400], "Mo in a cycle": [0, 0, 0, 0, 0, 0, 0], "Si in a cycle": [0, 0, 0, 0, 0, 0, 0], "Mo from the precursor alone": [0, 0, 0, 0, 0, 0, 0], "at_400_°C_where_the_cycles_give_no_growth": {"left_on_each_nm2": {"Si*": 17}, "most_limiting_step": "Mo(PF3)6* → Mo(PF3)5* + PF3*, in the dose and purge of Mo(PF3)6. Its barrier on the bare face is 1.35 eV. Made ten times faster both ways, it raises the growth a few cycles later from 7.5e-07 to 7.5e-06, the most of 21 tried that pile up no residue. Over the last 20 of 200 more cycles the mean growth is 7.5e-06 with that haste, and 7.5e-07 without."}}, "r²SCAN+rVV10": {"outcomes": {"50 to 650 °C": "no growth of MoSi2"}, "°C": [100, 150, 200, 250, 300, 350, 400], "Mo in a cycle": [0, 0, 0, 0, 0, 0, 0], "Si in a cycle": [0, 0, 0, 0, 0, 0, 0], "Mo from the precursor alone": [0, 0, 0, 0, 0, 0, 0], "at_400_°C_where_the_cycles_give_no_growth": {"left_on_each_nm2": {"Si*": 17}, "most_limiting_step": "Mo(PF3)6* → Mo(PF3)5* + PF3*, in the dose and purge of Mo(PF3)6. Its barrier on the bare face is 1.48 eV. Made ten times faster both ways, it raises the growth a few cycles later from 7.1e-07 to 7.1e-06, the most of 21 tried that pile up no residue. Over the last 20 of 200 more cycles the mean growth is 7.1e-06 with that haste, and 7.1e-07 without."}}, "optB88-vdW": {"outcomes": {"50 to 650 °C": "no growth of MoSi2"}, "°C": [100, 150, 200, 250, 300, 350, 400], "Mo in a cycle": [0, 0, 0, 0, 0, 0, 0], "Si in a cycle": [0, 0, 0, 0, 0, 0, 0], "Mo from the precursor alone": [0, 0, 0, 0, 0, 0, 0], "at_400_°C_where_the_cycles_give_no_growth": {"left_on_each_nm2": {"Si*": 17}, "most_limiting_step": "Mo(PF3)6* → Mo(PF3)5* + PF3*, in the dose and purge of Mo(PF3)6. Its barrier on the bare face is 1.25 eV. Made ten times faster both ways, it raises the growth a few cycles later from 0.00018 to 0.0018, the most of 21 tried that pile up no residue. Over the last 20 of 200 more cycles the mean growth is 0.0014 with that haste, and 0.00017 without."}}, "RPBE": {"outcomes": {"50 to 650 °C": "no growth of MoSi2"}, "°C": [100, 150, 200, 250, 300, 350, 400], "Mo in a cycle": [0, 0, 0, 0, 0, 0, 0], "Si in a cycle": [0, 0, 0, 0, 0, 0, 0], "Mo from the precursor alone": [0, 0, 0, 0, 0, 0, 0], "at_400_°C_where_the_cycles_give_no_growth": {"left_on_each_nm2": {"Si*": 8.1, "H*": 0.071}}}, "rev-vdW-DF2, if every adsorbate crowds every other": {"50 to 650 °C": "no growth of MoSi2"}, "rev-vdW-DF2, if a metal atom can join or leave the film with one halogen, as at a kink": {"50 to 650 °C": "no growth of MoSi2"}}, "one_simulated_cycle": {"about": "Cycle 100 of rev-vdW-DF2's simulation at 400 °C, on each nm². Only the largest amounts are given.", "doses": [{"dose": "Mo(PF3)6", "gases_given_off_less_taken_up": {}, "left_after_its_purge": {"Si*": 17}, "change_in_solids": {}}, {"dose": "SiH3Cl", "gases_given_off_less_taken_up": {}, "left_after_its_purge": {"Si*": 17}, "change_in_solids": {}}]}, "simulated_window_up_to_400_°C": {"rev-vdW-DF2": "none", "r²SCAN+rVV10": "none", "optB88-vdW": "none", "RPBE": "none", "agreement": "No functional has one.", "rev-vdW-DF2, if every adsorbate crowds every other": "none", "rev-vdW-DF2, if a metal atom can join or leave the film with one halogen, as at a kink": "none"}}